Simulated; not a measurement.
{"formula": "Li2Fe4O3F8", "space_group": "P-1", "property": "refractive index and optical absorption", "method": {"name": "r²SCAN+U by independent particles, moved to HSE06's gap, without excitons, local fields, phonons or spin–orbit coupling", "program": "dft", "known_error": "We have no test on magnets, and in our tests on 54 other crystals with direct gaps over 1.2 eV, it missed the refractive index measured below the gap by 3% on average."}, "notes": ["In a magnet one shift for all transitions is crude, and those within an ion's own shell, which colour many such crystals, are missing.", "The onsets share the error of HSE06's gap. In our tests on 44 magnetic insulators of 3d metals, HSE06 missed the measured gap, mostly an edge of absorption, by 0.7 eV on average, and was usually too wide.", "The remaining notes are on the crystal's structure and ground state.", "In our tests on five chlorides and bromides, the gap in r²SCAN with a U was up to 1.5 eV too narrow. We have tested no fluoride, whose gap may be several eV too narrow.", "r²SCAN+U can choose the wrong magnetic order, or give one to a crystal that really has none."], "structure": {"cell": {"a": 4.999, "b": 6.571, "c": 6.703, "alpha": 108.43, "beta": 105.02, "gamma": 97.42}, "sites": [["Li", "2i", 0.3266, 0.8278, 0.6069], ["Fe", "2i", 0.0845, 0.7537, 0.0284], ["Fe", "2i", 0.3559, 0.3841, 0.7564], ["O", "1a", 0, 0, 0], ["O", "2i", 0.2629, 0.4673, 0.05], ["F", "2i", 0.0469, 0.7954, 0.3398], ["F", "2i", 0.1987, 0.6459, 0.7468], ["F", "2i", 0.3835, 0.2868, 0.4723], ["F", "2i", 0.491, 0.1188, 0.7992]], "relaxed_in": "r²SCAN+U (U = 2.5 eV on Fe)", "starting_structure": "a calculated one from the Alexandria database"}, "values": {"refractive_index_at_long_wavelengths": 1.73, "electronic_permittivity": 3.0, "refractive_index_at_589_nm": 1.78, "refractive_index_at_589_nm_by_polarisation": {"at 17° from c": 1.69, "nearly perpendicular to the bc plane": 1.78, "at 3° from b": 1.87}, "birefringence_at_long_wavelengths": 0.154, "birefringence_at_589_nm": 0.185, "abbe_number": 19, "onset_of_direct_absorption_at_1_per_μm_eV": 3.73, "onset_above_band_gap_eV": 0.02, "onset_of_direct_absorption_at_10_per_μm_eV": 3.95, "direct_absorption_at_589_nm_per_μm": 0, "efficiency_of_an_ideal_solar_cell_0.5_μm_thick_by_direct_absorption_percent": 0.4}, "ground_state": {"method": "r²SCAN+U", "program": "dft", "energy_above_hull_meV_per_atom": 52, "magnetic_order": "antiferromagnetic"}, "notes_on_the_results": {"notes": ["Every transition is moved up by 1.08 eV, which makes the least direct gap 3.73 eV, as in HSE06. That is also its band gap, to within 0.02 eV.", "The transition across r²SCAN+U's least direct gap is weak: its Kane energy 2|p|²/m is 0.05 eV, as a mean over polarisations. The first transition at that point whose mean Kane energy is 1 eV or more lies 2.83 eV higher.", "Some polarisation reaches 1 per μm at 3.73 eV, and at 4.06 eV all of them do, a spread of 0.33 eV. The first polarisation lies at 49° from c and the last at 18° from b, 85° apart.", "Up to 11 eV, the mean ε₂, smoothed by 0.1 eV, has peaks of 0.83 at 4.0 eV, 3.5 at 5.0 eV, 2.9 at 6.9 eV and 2.1 at 8.9 eV."]}, "run_times": {"this_property": ["HSE06 single point with band energies (34 atoms, 24 k-points, bands at 6 k-points, spin-polarised): 2.0 min on 16 vCPUs (Intel Xeon).", "r²SCAN+U single point with independent-particle optics (34 atoms, 120 k-points, 274 bands, k·p interpolation between the k-points, spin-polarised): 3.9 min on 16 vCPUs (Intel Xeon).", "r²SCAN+U single point with independent-particle optics (34 atoms, 120 k-points, 1 k-point for the optics, 90 empty bands, spin-polarised): 2.4 min on 16 vCPUs (Intel Xeon).", "Together these used 2.2 vCPU-hours."]}}